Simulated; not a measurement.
{"material": "amorphous B₇₅C₂₀H₅ at 1.956 g/cm³", "family": "covalent amorphous films", "design": {"base": "B", "second": "C", "second_percent": 20, "third": "H", "third_percent": 5, "fourth": null, "fourth_percent": 0, "packing": 76}, "nominal_atomic_percent": {"B": 75.0, "C": 20.0, "H": 5.0}, "method": "One cell of this glass, which learned potentials quenched from the melt and DFT then relaxed. One cell's values scatter about the glass's. Springs hindered gas molecules from forming while it was hot, and where there is Si they also hinder any O from bonding to C or H. The density is an input. So fast a quench leaves far more dangling bonds than a real film has, and the composition may really crystallise or unmix. VASP then calculated the cells in r²SCAN+rVV10 at one k-point, without spin. A cell counts as relaxed if no force is over 0.15 eV/Å. A learned potential proposes how the ions follow a strain or a field, and directions in which it slides are pinned. That can leave one cell's modulus a fifth too high. The moduli are Voigt's averages, an upper bound. Neighbours are counted within 0.4 Å of the sum of their covalent radii but not across four-membered rings, and their means are over the atoms other than hydrogen. The mean bond length averages each kind of bond's median, and leaves out bonds to hydrogen. The formation energy is from the elements' crystals and molecules, whose runs had their own cutoff and k-meshes, with no correction. The electrons' responses are plain r²SCAN's. The spectrum is of independent electrons on a finer mesh, with the empty bands raised by HSE06's shift. The index is at 633 nm, from ε∞ in a finite field, with that spectrum's dispersion. A defect's absorption can pull a cell's index below √ε∞.", "check_against_measurements": {"summary": "Against measurements on deposited films, at their measured densities, this method's mean error, and its root-mean-square error in a change, were: Young's modulus 15% high and 31% (9 cases, and 4 with no value); index 31% high and 76% (10 cases, and 7 with no value); dielectric constant κ 4% low and 23% (13 cases, and 1 with no value). Over amorphous materials of all sorts, they were 1% high and 2% for 50 bond lengths, and 1% high and 13% for 53 coordination numbers. The index did no better than predicting no change. No formation energy or thermal conductivity was compared.", "properties": {"Young's modulus": {"bar": "missed, with an error in a change of 31%, against a bar of 22% and 143% for predicting no change", "least_change_taken_as_resolved": "37%"}, "dielectric constant κ": {"bar": "missed, with an error in a change of 23%, against a bar of 15% and 40% for predicting no change", "least_change_taken_as_resolved": "27%"}, "mean bond length": {"bar": "missed, with an error in a change of 2.7% among films, against a bar of 2% and 22% for predicting no change", "least_change_taken_as_resolved": "4%"}, "mean coordination number": {"bar": "missed, with an error in a change of 13% (15% among films), against a bar of 10% and 69% for predicting no change", "least_change_taken_as_resolved": "17%"}}, "failed": {"refractive index": "an error in a change of 76%, against a bar of 3.5% and 18% for predicting no change"}}, "atoms_in_the_cell": {"B": 80, "C": 21, "H": 6}, "density_g_per_cm3": 1.956, "youngs_modulus_gpa": 196.839, "mean_coordination": 4.99, "mean_bond_length_angstrom": 1.741, "formation_energy_ev_per_atom": 0.334, "pressure_gpa": -6.479, "bulk_modulus_gpa": 115.353, "shear_modulus_gpa": 80.964, "hse06_gap_between_levels_at_gamma_ev": 0.699, "failures": ["It gave no response to a field. The electrons didn't reach self-consistency."], "structure_from_the_learned_potential": {"cubic_cell_side_angstrom": 9.842, "positions_angstrom": {"B": [[5.085, 1.919, 5.488], [1.959, 0.055, 3.141], [9.417, 6.959, 2.641], [5.161, 3.043, 4.155], [6.34, 7.994, 2.385], [8.738, 7.291, 4.067], [7.424, 5.269, 5.812], [9.056, 4.738, 7.104], [4.48, 9.825, 3.388], [2.726, 5.587, 1.233], [3.531, 3.711, 7.33], [0.46, 6.171, 4.338], [1.092, 5.135, 2.083], [2.974, 7.572, 3.209], [8.386, 5.711, 1.8], [1.403, 8.788, 5.801], [4.267, 6.146, 3.532], [4.203, 2.214, 6.878], [2.44, 4.952, 9.39], [5.885, 9.691, 2.344], [3.639, 3.034, 3.295], [7.687, 7.35, 7.959], [3.064, 3.388, 0.218], [6.596, 5.776, 7.434], [2.533, 2.266, 7.022], [2.164, 3.909, 4.459], [6.647, 4.354, 8.397], [4.427, 7.813, 4.49], [0.469, 7.58, 7.032], [6.801, 1.525, 8.335], [9.748, 9.481, 4.784], [3.227, 1.31, 5.609], [5.712, 1.504, 7.141], [6.774, 4.47, 0.278], [7.598, 6.888, 2.834], [2.443, 2.029, 4.055], [1.862, 4.168, 0.992], [1.904, 3.832, 6.494], [3.173, 6.512, 5.982], [5.108, 7.727, 6.998], [5.053, 6.672, 1.902], [4.042, 4.518, 4.289], [7.531, 0.775, 3.966], [0.348, 5.971, 6.126], [7.986, 3.586, 6.176], [7.285, 6.205, 4.413], [9.179, 1.187, 4.125], [9.742, 3.686, 2.845], [9.465, 9.184, 6.515], [5.858, 7.304, 9.59], [7.964, 2.222, 4.941], [5.406, 8.396, 1.009], [3.344, 4.8, 5.89], [6.298, 4.244, 6.593], [4.155, 1.49, 4.109], [2.97, 9.227, 6.352], [8.611, 6.618, 5.65], [8.052, 1.77, 6.651], [9.77, 6.76, 9.734], [2.587, 0.559, 1.469], [7.419, 1.899, 1.189], [8.649, 0.824, 2.498], [5.828, 8.77, 3.962], [5.723, 5.773, 0.641], [4.255, 9.563, 1.622], [7.341, 6.184, 0.496], [1.589, 2.389, 5.525], [6.703, 0.899, 5.724], [2.912, 0.708, 7.244], [7.076, 2.97, 7.512], [5.173, 4.669, 9.353], [1.562, 6.96, 5.612], [0.144, 2.017, 2.738], [0.069, 1.597, 5.605], [6.637, 2.366, 3.721], [8.28, 8.553, 5.313], [5.846, 6.956, 3.671], [2.907, 2.565, 1.786], [8.071, 5.433, 8.409], [4.853, 3.775, 5.866]], "C": [[8.45, 4.153, 2.033], [6.909, 1.15, 2.524], [1.419, 5.566, 8.33], [1.641, 7.637, 4.135], [1.694, 1.529, 2.622], [7.574, 3.456, 1.227], [3.979, 7.905, 6.082], [3.783, 4.159, 8.874], [3.189, 9.141, 2.633], [7.473, 1.04, 9.654], [0.178, 6.313, 1.434], [9.356, 0.897, 6.941], [6.968, 9.416, 4.897], [8.62, 7.86, 6.79], [3.476, 6.489, 2.164], [0.924, 4.734, 3.623], [0.837, 4.825, 7.179], [1.107, 8.98, 4.037], [6.068, 7.252, 7.962], [8.304, 6.82, 9.29], [1.029, 6.991, 8.497]], "H": [[7.219, 0.001, 0.017], [1.939, 0.241, 0.525], [8.926, 9.61, 2.018], [8.546, 1.045, 9.423], [0.067, 1.179, 7.834], [1.855, 7.545, 8.954]]}}, "structure_relaxed_by_dft": {"cubic_cell_side_angstrom": 9.842, "positions_angstrom": {"B": [[5.108, 1.91, 5.512], [2.006, 0.03, 3.163], [9.354, 6.965, 2.583], [5.195, 2.98, 4.108], [6.333, 7.983, 2.375], [8.738, 7.256, 4.071], [7.476, 5.334, 5.839], [9.07, 4.668, 7.241], [4.469, 9.805, 3.413], [2.668, 5.609, 1.234], [3.489, 3.722, 7.357], [0.451, 6.194, 4.367], [1.056, 5.129, 2.104], [2.951, 7.513, 3.201], [8.367, 5.738, 1.764], [1.377, 8.825, 5.901], [4.281, 6.085, 3.54], [4.261, 2.296, 6.849], [2.427, 4.979, 9.421], [5.871, 9.686, 2.354], [3.73, 2.928, 3.243], [7.706, 7.408, 7.961], [3.001, 3.393, 0.242], [6.639, 5.852, 7.403], [2.555, 2.245, 7.023], [2.122, 3.915, 4.495], [6.648, 4.408, 8.397], [4.42, 7.798, 4.5], [0.523, 7.65, 7.048], [6.774, 1.668, 8.317], [9.789, 9.526, 4.809], [3.213, 1.292, 5.666], [5.751, 1.436, 7.037], [6.748, 4.393, 0.285], [7.63, 6.95, 2.834], [2.442, 2.059, 4.06], [1.784, 4.191, 0.995], [1.9, 3.819, 6.525], [3.143, 6.499, 5.977], [5.096, 7.718, 7.003], [5.08, 6.599, 1.963], [4.013, 4.472, 4.28], [7.625, 0.702, 3.887], [0.313, 5.976, 6.142], [8.007, 3.631, 6.11], [7.327, 6.231, 4.418], [9.237, 1.214, 4.065], [9.708, 3.687, 2.857], [9.491, 9.25, 6.543], [5.831, 7.244, 9.574], [8.017, 2.216, 4.916], [5.355, 8.319, 1.015], [3.347, 4.799, 5.87], [6.314, 4.31, 6.592], [4.136, 1.447, 4.141], [3.002, 9.243, 6.35], [8.611, 6.688, 5.663], [8.06, 1.799, 6.607], [9.804, 6.793, 9.75], [2.636, 0.596, 1.456], [7.51, 1.875, 1.214], [8.701, 0.842, 2.381], [5.836, 8.731, 3.964], [5.721, 5.746, 0.682], [4.261, 9.574, 1.64], [7.377, 6.128, 0.409], [1.584, 2.439, 5.481], [6.723, 0.874, 5.727], [2.733, 0.633, 7.284], [7.242, 3.102, 7.517], [5.161, 4.697, 9.352], [1.547, 6.971, 5.639], [0.171, 2.007, 2.646], [0.076, 1.622, 5.544], [6.688, 2.33, 3.66], [8.322, 8.595, 5.315], [5.844, 6.9, 3.657], [3.038, 2.403, 1.751], [8.075, 5.52, 8.388], [4.885, 3.769, 5.882]], "C": [[8.423, 4.197, 2.056], [6.918, 1.102, 2.518], [1.408, 5.566, 8.344], [1.623, 7.595, 4.126], [1.713, 1.483, 2.627], [7.568, 3.447, 1.253], [3.975, 7.9, 6.072], [3.766, 4.158, 8.901], [3.204, 9.049, 2.671], [7.299, 1.056, 9.644], [0.22, 6.38, 1.416], [9.347, 0.956, 6.967], [6.995, 9.417, 4.865], [8.659, 7.895, 6.807], [3.487, 6.442, 2.157], [0.87, 4.739, 3.671], [0.815, 4.809, 7.204], [1.162, 8.972, 4.107], [6.092, 7.308, 7.955], [8.339, 6.86, 9.279], [1.063, 6.995, 8.482]], "H": [[6.757, 0.118, 9.841], [1.964, 0.256, 0.53], [8.962, 9.578, 1.996], [8.32, 0.719, 9.389], [0.052, 1.28, 7.857], [1.879, 7.54, 8.991]]}}, "run_times": ["melt and quenches on learned NEPs in LAMMPS, and an anneal on PET-MAD-S 1.6, 6 runs (103 to 107 atoms): 2,875 to 6,368 s each on 4 vCPUs (AMD EPYC, Intel Xeon).", "r²SCAN+rVV10 relaxation in VASP, 6 runs (103 to 107 atoms): 463 to 1,289 s each on 16 vCPUs (AMD EPYC, Intel Xeon).", "r²SCAN response to a field in VASP, 3 runs (103 to 105 atoms): 392 to 1,424 s each on 16 vCPUs (AMD EPYC, Intel Xeon).", "r²SCAN+rVV10 force constants in VASP, 3 runs (103 to 105 atoms): 467 to 809 s each on 16 vCPUs (AMD EPYC, Intel Xeon).", "r²SCAN+rVV10 elastic constants in VASP, 6 runs (103 to 107 atoms): 435 to 1,148 s each on 16 vCPUs (AMD EPYC, Intel Xeon).", "HSE06 levels in VASP, 4 runs (103 to 107 atoms): 46 to 95 s each on 16 vCPUs (AMD EPYC, Intel Xeon).", "r²SCAN optical spectrum in VASP, 4 runs (103 to 107 atoms): 139 to 310 s each on 16 vCPUs (AMD EPYC, Intel Xeon).", "r²SCAN response to a field in VASP, with no result: 3,952 s on 16 vCPUs (AMD EPYC)."]}